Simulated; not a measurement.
{"formula": "BaHCl", "space_group": "P4/nmm", "property": "Seebeck coefficient against doping and temperature", "of": {"carriers": "electrons"}, "method": {"name": "Boltzmann equation at a constant relaxation time, on HSE06's bands with spin–orbit coupling, as our own script fitted them to its levels and r²SCAN's", "program": "The DFT code and BoltzTraP2 26.3.1", "known_error": "In our only tests with gaps over 1 eV in r²SCAN, on three oxides and TiCoSb, whose gaps reach 2.2 eV, it fell short of all 14 measured coefficients, typically by a third."}, "notes": ["BoltzTraP2 interpolated the bands from 107 k-points that symmetry leaves distinct, and misses further points near the edges by about 2 meV.", "Each mass is that of one parabolic band with as many electrons and the same conductivity or Seebeck coefficient.", "The values without an axis are for grains of all orientations side by side.", "While one sign of carrier conducts, the coefficient depends on how the relaxation time changes with energy, and not on its length. The second set of values has scattering in proportion to the density of states, which in doped crystals missed measurements by more, nearly always falling short, and sometimes had the wrong sign.", "The highest power factor is sought among the dopings of 10¹⁷ to 10²¹ per cm³ that give the coefficient the carriers' own sign, and leave the Fermi level within 0.5 eV of the gap.", "Doping only moves the Fermi level in the static crystal's bands, which is crude at 10²¹ per cm³. Phonon drag and polarons are left out, and whether the crystal can be so doped or so heated isn't calculated.", "The remaining notes are on the crystal's structure and ground state.", "The gap in r²SCAN is typically 20 to 30% too narrow, by our tests."], "caution": "Some of these results are doubtful; see the notes after them.", "structure": {"origin_choice": 2, "cell": {"a": 4.401, "c": 7.233}, "sites": [["Ba", "2c", 0.25, 0.25, 0.2075], ["H", "2a", 0.75, 0.25, 0], ["Cl", "2c", 0.25, 0.25, 0.654]], "relaxed_in": "r²SCAN", "starting_structure": "a measured one from the Crystallography Open Database"}, "values": {"net_doping_per_cm3": [1e+18, 1e+19, 1e+20, 1e+21], "seebeck_coefficient_microvolt_per_K": {"300 K": [-418, -226, -75, null], "600 K": [-508, -312, -134, null], "900 K": [-561, -364, -178, null]}, "seebeck_coefficient_with_scattering_by_density_of_states_microvolt_per_K": {"300 K": [-369, -183, -50, null], "600 K": [-460, -265, -97, null], "900 K": [-511, -315, -134, null]}, "seebeck_coefficient_by_axis_microvolt_per_K": {"a": {"300 K": [-418, -226, -76, null], "600 K": [-509, -313, -136, null], "900 K": [-563, -366, -180, null]}, "c": {"300 K": [-416, -224, -73, null], "600 K": [-504, -308, -129, null], "900 K": [-553, -356, -167, null]}}, "conductivity_over_relaxation_time_1e18_per_ohm_m_s": {"300 K": [0.052, 0.52, 5.0, null], "600 K": [0.051, 0.51, 5.0, null], "900 K": [0.05, 0.5, 4.9, null]}, "conductivity_over_relaxation_time_by_axis_1e18_per_ohm_m_s": {"a": {"300 K": [0.06, 0.6, 5.9, null], "600 K": [0.059, 0.59, 5.8, null], "900 K": [0.058, 0.58, 5.7, null]}, "c": {"300 K": [0.035, 0.35, 3.4, null], "600 K": [0.034, 0.34, 3.3, null], "900 K": [0.033, 0.32, 3.1, null]}}, "fermi_level_above_the_conduction_band_bottom_eV": {"300 K": [-0.06, 0.01, 0.13, null], "600 K": [-0.17, -0.05, 0.12, null], "900 K": [-0.31, -0.13, 0.09, null]}, "conductivity_mass_in_electron_masses": {"300 K": [0.55, 0.55, 0.56, null], "600 K": [0.56, 0.56, 0.57, null], "900 K": [0.57, 0.57, 0.58, null]}, "seebeck_mass_in_electron_masses": {"300 K": [0.56, 0.56, 0.56, null], "600 K": [0.56, 0.56, 0.56, null], "900 K": [0.56, 0.56, 0.57, null]}, "highest_power_factor_over_relaxation_time_1e10_W_per_m_K2_s": {"300 K": 3.2, "600 K": 9.0, "900 K": 16}, "doping_at_that_power_factor_per_cm3": {"300 K": 4e+19, "600 K": 1e+20, "900 K": 2e+20}, "seebeck_coefficient_at_that_power_factor_microvolt_per_K": {"300 K": -130, "600 K": -132, "900 K": -137}, "gap_of_these_bands_eV": 4.51}, "ground_state": {"method": "r²SCAN", "program": "dft", "energy_above_hull_meV_per_atom": 0, "magnetic_order": "none"}, "notes_on_the_results": {"notes": ["The bands are r²SCAN's, corrected by a fit to HSE06's own levels at 59 k-points. Near the edges the fit misses a point that is left out of it by about 1 meV, on average.", "The bands have a gap of 4.51 eV, against a gap of 3.79 eV in r²SCAN with spin–orbit coupling.", "Within 0.3 eV of their bottom, the conduction bands have minima at Z (one valley). Valleys with a barrier of under 15 meV between them count as one.", "A null Seebeck coefficient at one doping is where the Fermi level would lie over 0.5 eV beyond the gap, which wasn't calculated."]}, "run_times": {"this_property": ["r²SCAN+SOC single point with band energies, 2 runs (6 atoms, 64 k-points): 9 s (bands at 40 k-points) and 11 s (bands at 87 k-points) on 16 vCPUs (AMD EPYC).", "r²SCAN+SOC single point with band energies, 2 runs (6 atoms, 64 k-points): 10 s (bands at 20 k-points) and 13 s (bands at 12 k-points) on 4 vCPUs.", "Gaussian-process model of a hybrid's correction to the bands, 3 runs: 1 to 2 s each on 4 vCPUs (AMD EPYC), summing to 5 s.", "HSE06+SOC single point with band energies, 2 runs (6 atoms, 75 k-points, light settings): 38 s (bands at 27 k-points) and 41 s (bands at 20 k-points) on 16 vCPUs (AMD EPYC).", "BoltzTraP2, band interpolation and Boltzmann transport (6 atoms, 4 bands, 107 irreducible k-points): 5 s on 4 vCPUs (AMD EPYC).", "BoltzTraP2, band interpolation and search for valleys (6 atoms, 4 bands, 107 irreducible k-points): 3 s on 4 vCPUs (AMD EPYC).", "Together these used 29 vCPU-minutes."]}}